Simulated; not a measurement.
{"formula": "CdZnSe2", "space_group": "P3m1", "property": "point defect", "of": {"defect": "Cr on Zn's site"}, "method": {"name": "r²SCAN+rVV10 supercell at one k-point, searched from several starting structures in PBEsol, corrected for its size, and set against HSE06's band edges", "program": "VASP 6.6.1, with our DFT code for the band edges and the permittivity, and pydefect 0.10.1 for the correction", "known_error": "Twenty-nine levels of Ti to Cu, nearly all in tetrahedral semiconductors, were 0.2 eV from measured ones on average, but both in gaps of over 3.5 eV were 0.8 too high; formation energies were 0.5 eV off for Schottky and Frenkel pairs, nearly all in halides, and a like calculation of neutral oxygen vacancies was 0.8 eV off."}, "notes": ["Charges from +4 to −2 were calculated, in a supercell of 48 atoms whose images lie 10.7 Å apart. There, at one mean-value k-point, away from Γ, VASP relaxed 39 defect structures with PBEsol, and then, with r²SCAN+rVV10, the best at each charge that the defect held. A relaxation stops, often at its first step in the second functional, once it is predicted to gain under 4 meV more in the first or 8 meV in the second, and that gain is counted. One that runs out of steps may have up to 50 meV left. The size correction (after Kumagai and Oba) uses a static permittivity of 9.5 to 9.7 by axis.", "Where Cr has a partly filled d or f shell, its levels are less sure, since r²SCAN misplaces such a shell.", "Only the nearest neighbours are listed, so longer bonds may be left out.", "The remaining notes are on the crystal's structure and ground state.", "The gap in r²SCAN+rVV10 is typically 20 to 30% too narrow, by our tests."], "caution": "Some of these results are doubtful; see the notes after them.", "values": {"host_band_gap_eV": 1.76, "stable_charges": [1, 0], "transition_levels": [{"charges": "+1/0", "above_valence_band_eV": 0.53, "below_conduction_band_eV": 1.23}], "formation_energy_with_fermi_level_at_valence_band_top_eV": {"+2": 0.39, "+1": 0.19, "0": 0.72, "-1": 2.48}, "formation_energy_with_fermi_level_in_mid_gap_eV": 0.72, "growth_for_these_energies": {"favours_the_defect": "most", "chemical_potentials_from_elements_at_0_K_eV": {"Cr": -0.01, "Zn": -0.2}, "in_equilibrium_with": ["the phases into which the crystal would decompose, in its place", "elemental Cd", "solid CdSe from the Materials Project", "solid ZnSe from the Materials Project", "solid ZnCr₂Se₄ from the Materials Project"]}, "unpaired_electrons": {"+1": 3, "0": 4}, "capture_of_a_carrier": {"charge_before": 1, "captures": "electron", "zero_phonon_line_eV": 1.23, "relaxation_energy_eV": 0.27, "mean_phonon_energy_meV": 21, "huang_rhys_factor": 12.8, "classical_barrier_to_nonradiative_capture_eV": 0.84, "emission_peak_if_radiative_eV": 0.96, "emission_width_at_300_K_eV": 0.29}}, "structure": {"cell": {"a": 4.13, "c": 6.857}, "sites": [["Cd", "1a", 0, 0, 0], ["Zn", "1b", "1/3", "2/3", 0.492], ["Se", "1a", 0, 0, 0.3836], ["Se", "1b", "1/3", "2/3", 0.8476]], "relaxed_in": "r²SCAN+rVV10", "starting_structure": "a calculated one from the Open Quantum Materials Database"}, "ground_state": {"method": "r²SCAN+rVV10", "program": "our DFT code", "energy_above_hull_meV_per_atom": 29, "magnetic_order": "none"}, "notes_on_the_results": {"notes": ["Aligned by the mean electrostatic potential, HSE06's valence-band top lies 0.29 eV below r²SCAN+rVV10's, and its conduction-band bottom 0.26 eV above r²SCAN+rVV10's, whose gap is 1.21 eV with the supercell's settings. Unless it is said below, a deep level stays put while those edges move, so its depth changes by that edge's shift.", "No negative state was found to be stable in the gap (though the crossing (0/−1) lies only 0.01 eV inside the conduction band).", "At a charge of +1, with three unpaired electrons and 89% of the atoms' spin on one Cr, it has 4 Se at 2.41 to 2.49 Å, where Zn had 4 Se at 2.44 to 2.50 Å. At a charge of 0, with four unpaired electrons and 95% of the atoms' spin on one Cr, it has 4 Se at 2.46 to 2.58 Å, where Zn had 4 Se at 2.44 to 2.50 Å.", "These energies put the crystal 29 meV per atom above its competing phases of other formulas, which is within the functional's error, so it is taken as level with them, which narrows the chemical potentials' range or fixes them.", "At a charge of +1 the defect can capture an electron from the conduction-band bottom, which frees 1.23 eV. The atoms then move, by 2.7 amu^½ Å in mass-weighted distance, and give 0.27 eV to phonons, so the emission peaks at 0.96 eV. Of that relaxation, 0.08 eV is the correction for the cell's size, mostly for the ions' polarisation beyond it. The motion and its forces are only those within the cell. By the forces that set off that motion, the phonons' mean energy is 21 meV, and so the Huang–Rhys factor is 13. That makes the band 0.18 eV wide at half its height in the cold, and 0.29 eV at 300 K. The two states' parabolas cross 0.84 eV up, which is the classical barrier to capture without light. Any error in HSE06's gap passes into these energies. Stiff modes rule the phonons' mean energy, so the Huang–Rhys factor is a lower bound. This isn't the light of a transition within Cr's own d or f shells, which wasn't calculated. In our tests in GaN, this method's emission peaks were 0.15 to 0.9 eV too low.", "With the Fermi level at the valence-band top, the formation energy is 3.04 eV at a charge of +4 and 8.69 eV at −2. By these runs those charges are never stable, and in a larger cell the defect may not keep them.", "The remaining notes are on the crystal's structure and ground state.", "Another structure of this formula, one built by analogy in space group I-42d, lies 25 meV per atom below the crystal."]}, "run_times": {"this_property": ["Our DFT code, r²SCAN single point, 2 runs (4 atoms): 5 s (144 k-points) and 8 s (450 k-points) on 4 vCPUs (AMD EPYC).", "Our DFT code, r²SCAN single point with band energies, 2 runs (4 atoms, 144 k-points): 7 s (bands at 4 k-points) and 10 s (bands at 82 k-points) on 4 vCPUs (AMD EPYC).", "Our DFT code, HSE06 single point (4 atoms, 196 k-points): 22 s on 16 vCPUs (Intel Xeon).", "Our DFT code, r²SCAN single point with band energies (4 atoms, 240 k-points, bands at 4 k-points): 9 s on 4 vCPUs (Intel Xeon).", "Our DFT code, r²SCAN DFPT Γ-point phonons, permittivity and Born charges with their ground state (4 atoms, 288 k-points, 648-point k-mesh for the density and further k-points of its own for the field's response): 41 s on 16 vCPUs (Intel Xeon).", "pydefect, finite-size charge corrections, 40 runs: 2 to 3 s each on 4 vCPUs, summing to 87 s.", "Its runs, timed or not, include those on the perfect crystal, and any on an element, but not those behind its hull of competing phases."]}}